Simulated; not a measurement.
{"formula": "Sr3BiMn2Ti2O12", "space_group": "C2/m", "property": "refractive index and optical absorption", "method": {"name": "r²SCAN+U by independent particles, moved to HSE06's gap, without excitons, local fields, phonons or spin–orbit coupling", "program": "dft", "known_error": "We have no test on magnets, and in our tests on 54 other crystals with direct gaps over 1.2 eV, it missed the refractive index measured below the gap by 3% on average."}, "notes": ["In a magnet one shift for all transitions is crude, and those within an ion's own shell, which colour many such crystals, are missing. If p, d or f levels of Bi form a band edge, spin–orbit coupling mixes them, which can shrink the spread between polarisations.", "The onsets share the error of HSE06's gap. In our tests on 44 magnetic insulators of 3d metals, HSE06 missed the measured gap, mostly an edge of absorption, by 0.7 eV on average, and was usually too wide.", "The remaining notes are on the crystal's structure and ground state.", "In our tests on oxides, the gap in r²SCAN with a U missed measured ones by 0.5 eV on average, and was about as often too wide as too narrow.", "r²SCAN+U can choose the wrong magnetic order, or give one to a crystal that really has none."], "caution": "The crystal's structure or ground state is in some doubt; see the notes after the results.", "values": {"refractive_index_at_long_wavelengths": 2.61, "electronic_permittivity": 6.89, "refractive_index_at_589_nm": 2.85, "refractive_index_at_589_nm_by_polarisation": {"at 33° from a": 3.32, "at 54° from c": 2.6, "along b": 2.62}, "birefringence_at_long_wavelengths": 0.492, "birefringence_at_589_nm": 0.715, "abbe_number": null, "onset_of_direct_absorption_at_1_per_μm_eV": 1.94, "onset_above_band_gap_eV": 0.06, "onset_of_direct_absorption_at_10_per_μm_eV": 1.95, "direct_absorption_at_589_nm_per_μm": 32, "efficiency_of_an_ideal_solar_cell_0.5_μm_thick_by_direct_absorption_percent": 19.4}, "structure": {"cell": {"a": 9.609, "b": 5.442, "c": 9.563, "beta": 110.92}, "sites": [["Sr", "2a", 0, 0, 0], ["Sr", "4i", 0.2463, 0, 0.7445], ["Bi", "2d", 0, 0.5, 0.5], ["Mn", "4i", 0.1277, 0, 0.3764], ["Ti", "4i", 0.378, 0, 0.1262], ["O", "2b", 0, 0.5, 0], ["O", "2c", 0, 0, 0.5], ["O", "4e", 0.25, 0.25, 0], ["O", "4f", 0.25, 0.25, 0.5], ["O", "4i", 0.2699, 0, 0.2605], ["O", "8j", 0.0087, 0.2468, 0.2524]], "relaxed_in": "r²SCAN+U (U = 1.7 eV on Mn and 1.4 eV on Ti)", "starting_structure": "a calculated one from the Materials Project"}, "ground_state": {"method": "r²SCAN+U", "program": "dft", "energy_above_hull_meV_per_atom": 45, "magnetic_order": "antiferromagnetic"}, "notes_on_the_results": {"notes": ["Every transition is moved up by 0.63 eV, which makes the least direct gap 1.94 eV, as in HSE06. The band gap in HSE06 is 1.88 eV, and without phonons nothing is absorbed between the two.", "The transition across r²SCAN+U's least direct gap is allowed: its Kane energy 2|p|²/m is 1.14 eV, as a mean over polarisations.", "Some polarisation reaches 1 per μm at 1.94 eV, and each has done so by 2.89 eV. But they don't all reach it at once until 3.34 eV.", "Up to 9 eV, the mean ε₂, smoothed by 0.1 eV, has peaks of 11 at 2.1 eV and 9.6 at 5.4 eV.", "Light of 589 nm lies above the direct gap, so the index there is the real part of a complex one, which we haven't tested and which can change fast with the wavelength. The mean index doesn't rise from 656 nm to 486, where it is 3.59 and 1.80, so it has no Abbe number.", "The mean indices, the absorption, its onsets and the efficiency are from n and k averaged over the three principal polarisations, whose permittivities are the eigenvalues of the complex tensor. The electronic permittivity is the mean of those eigenvalues in the static limit, and so needn't be the mean index squared. At 589 nm the three polarisations have indices of 2.60, 2.62 and 3.32, and coefficients 4πk/λ of 0.30, 0.33 and 94 per μm. The onsets that are given for single polarisations are for linear ones, which needn't be these. Where the polarisations differ much, a real film or powder can be far from their mean, depending on its grains' size and orientation. Strong transitions at lower photon energies push at least one polarisation's ε₁ near or below zero there. Local fields and those transitions' lifetimes would move and weaken that resonance, so the values at this wavelength are only rough.", "Sunlight (AM1.5G) offers 17.4 mA/cm² above the band gap of 1.88 eV, of which a film 500 nm thick on a mirror, with no reflection at its front, absorbs 13.4 by direct transitions. With only the radiative loss of a perfect absorber with that gap, a film's efficiency would be 19.4%.", "At photon energies where a polarisation has a negative ε₁ and an ε₂ under 0.05, it reflects light and hardly absorbs it, so its k counts as zero in the absorption, the onsets and the efficiency. Part of the solar current comes from photon energies at which a polarisation has a negative ε₁, and a flat face would reflect over 90% of its light. Leaving those k out would lower the efficiency from 19.4 to 16.6%.", "The remaining notes are on the crystal's structure and ground state.", "The crystal's relaxation began in space group R-3m with 20 atoms in the primitive cell, and didn't keep that symmetry.", "Against the structure on which the magnetic orders were first compared, the lowest one's relaxation strains the crystal by up to 1.8% and shifts atoms by up to 0.15 Å."]}, "run_times": {"this_property": ["HSE06 single point with band energies (40 atoms, 16 k-points, bands at 5 k-points, spin-polarised): 1.8 min on 32 vCPUs (Intel Xeon).", "r²SCAN+U single point with independent-particle optics (40 atoms, 96 k-points, 48-point k-mesh for the optics, 348 bands, k·p interpolation between the k-points, spin-polarised): 2.8 min on 16 vCPUs (AMD EPYC).", "r²SCAN+U single point with independent-particle optics (40 atoms, 96 k-points, 1 k-point for the optics, 120 empty bands, spin-polarised): 63 s on 16 vCPUs (AMD EPYC).", "Together these used 2.0 vCPU-hours."]}}